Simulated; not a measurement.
{"material": "amorphous SiO₂/largely crystalline HfO₂ with an oxide layer of 50% Nb and 50% Zr", "family": "dipole layers between amorphous silica and largely crystalline hafnia", "design": {"dopant": "Nb", "codopant": "Zr", "share": 50}, "added_cations_1e14_per_cm2": {"Nb": 3.63, "Zr": 3.63}, "method": "Learned potentials made this structure. NEP89 quenched the two films, and PET-MAD relaxed them, and then, with every mass set to 25 u, melted the middle of the stack at 5000 K, held it at 3200 K for 4.5 ps, cooled it to 1400 K in 9 ps and then to 100 K, and relaxed it. r²SCAN at 500 eV (PAW, Γ point, dipole correction) then relaxed it for up to 12 steps, towards 0.12 eV/Å. Atoms tagged 0 stayed where the potentials put them, and those tagged 2 moved as one body. The undoped stacks' and crystalline oxides' values were calculated beforehand in the DFT code, with the same PAW files. A threshold shift is the vacuum step of a blank, which is the same stack with a layer of HfO₂, less this stack's.", "check_against_measurements": "This method missed its check: for six elements, differences between mean shifts were 0.32 V off, where 0.25 was allowed and predicting no change gives 0.44. That supports a large change's direction, and not its size. The other quantities are unchecked. No measured shift was compared for Nb. No measured shift was compared for Zr.", "limits": "There is no silicon channel, gate metal or fixed charge, and the layer was put at the interface by hand. The potentials have no explicit long-range electrostatics. PET-MAD's energies favour large dipoles more than r²SCAN's do, so it probably exaggerates differences between layers. The slab's free faces can set its gap. The melt's height is fixed by an assumed volume for each oxide, which the added thickness mostly repeats.", "note": "This is one small glass. Its step scatters from glass to glass by 0.6 to 1.2 V, depending on the layer, so only the mean of many is a prediction. A state's shares are as the DFT code divides it among the atoms, and another division would give other shares.", "zero_of_the_shifts": "The blank only adds HfO₂ to HfO₂, which should shift nothing, yet its vacuum step lies 0.26 ± 0.05 V from that of the stack with no layer, for an unknown cause. So the zero of these shifts is unsure by about that much, and those from the blank were mostly more negative than the measured ones. This layer's mean shift is negative from the blank and positive from the stack with no layer, so the calculation doesn't show which way it moves a threshold.", "threshold_shift_of_all_cells_V": {"mean": -0.132, "standard_error": 0.067, "cells": 126, "mean_from_the_stack_with_no_layer": 0.133}, "r2SCAN": {"vacuum_step_hafnia_less_silica_eV": -1.619, "slab_gap_eV": 3.341, "highest_filled_state_shares": {"O": 0.94, "Si": 0.0, "Hf": 0.06, "Zr": 0.0, "Nb": 0.0}, "lowest_empty_state_shares": {"O": 0.3, "Si": 0.0, "Hf": 0.07, "Zr": 0.1, "Nb": 0.53}, "threshold_shift_V": 0.735, "largest_force_left_eV_per_angstrom": 0.073, "dopants": {"Nb": {"effective_coordination_number": 4.16, "oxygen_bond_angstrom": 1.896, "share_of_its_oxygens_on_Si": 0.06, "share_of_its_oxygens_on_Hf": 0.61}, "Zr": {"effective_coordination_number": 5.91, "oxygen_bond_angstrom": 2.117, "share_of_its_oxygens_on_Si": 0.22, "share_of_its_oxygens_on_Hf": 0.57}}, "Si_O_Si_bridges": 46, "oxygens_on_one_Si": 5, "O_O_bonds": 0}, "structure_from_the_learned_potentials": {"cell_angstrom": [10.5, 10.5, 29.0], "elements": "O Si O O O O Si O O O Si O O Si O O Si Si Si O O Si O O O Si Si O Si O O O Si O O Si Si O O Si O Si O Si O O O O Si Si O O Si O O Si O O Si O O O O O O O Si O O O Si O O O Hf O O O O O Hf O O Hf O O Hf O O O Hf O O O Hf O O O Hf O Hf O O O O O O O O O O O Hf O O Hf Hf Hf O O Hf O O Hf Hf Hf Hf Hf Hf Hf O O O Hf Hf Hf O O O O O O Hf O O O Zr O O O O O Nb Nb O O O Zr O O O O O O O Zr O Nb Zr Nb", "tags": "01001000101100110111010010110011010010011000100000010010000101110110111111221222111211221221211221211122211212222211212222212122211111112111121211111111111111111111111111", "positions_angstrom": [[7.891, 5.193, 6.22], [9.354, 1.772, 10.239], [6.822, 0.282, 7.949], [1.609, 0.13, 7.9], [1.771, 1.495, 10.201], [0.536, 1.276, 5.778], [8.693, 3.921, 6.884], [8.406, 7.182, 7.921], [2.966, 4.795, 16.346], [0.491, 7.145, 7.813], [8.876, 4.593, 10.02], [7.823, 1.74, 9.756], [2.058, 3.404, 5.27], [9.74, 7.282, 8.86], [9.635, 6.052, 9.984], [7.135, 8.907, 9.736], [4.563, 2.6, 8.158], [4.262, 9.138, 10.881], [3.404, 6.14, 11.711], [7.328, 4.564, 10.547], [5.439, 8.671, 7.653], [9.815, 9.379, 11.282], [3.94, 5.146, 5.131], [1.858, 6.798, 5.54], [2.972, 5.872, 10.14], [4.308, 0.776, 5.83], [6.186, 5.693, 10.733], [0.429, 8.908, 12.386], [6.03, 9.64, 8.803], [7.02, 7.79, 5.747], [5.607, 8.943, 11.847], [4.953, 10.277, 9.806], [7.302, 1.797, 8.216], [9.933, 8.622, 9.825], [4.41, 7.724, 5.385], [0.564, 7.515, 6.217], [7.043, 8.456, 11.29], [9.622, 7.086, 5.589], [4.414, 2.258, 5.081], [3.247, 1.496, 10.859], [9.735, 0.517, 11.202], [1.221, 1.483, 8.702], [6.127, 2.892, 8.256], [3.434, 6.524, 5.867], [4.945, 5.552, 11.791], [3.928, 3.719, 7.204], [5.436, 10.142, 5.472], [4.317, 1.161, 7.421], [8.194, 6.815, 6.34], [3.628, 3.622, 5.615], [8.135, 2.38, 6.932], [3.322, 7.827, 11.998], [0.884, 2.815, 6.199], [3.536, 6.479, 7.477], [10.124, 1.478, 8.854], [1.424, 10.497, 6.278], [8.848, 4.271, 8.444], [2.868, 0.084, 5.542], [5.616, 8.594, 6.036], [9.637, 3.309, 10.746], [0.703, 9.109, 5.959], [7.101, 6.869, 11.349], [2.504, 5.373, 12.788], [3.292, 10.376, 11.5], [10.112, 3.799, 6.11], [4.06, 2.352, 9.716], [3.954, 6.608, 9.039], [1.507, 2.741, 7.715], [5.464, 6.006, 9.291], [8.406, 8.939, 12.059], [2.653, 2.137, 13.717], [3.933, 8.124, 9.626], [0.249, 6.518, 14.403], [6.135, 9.442, 16.565], [10.053, 0.724, 22.39], [8.305, 10.108, 22.103], [9.907, 0.922, 20.079], [6.553, 9.786, 23.914], [8.304, 7.384, 21.911], [8.301, 2.135, 21.903], [9.985, 4.952, 18.203], [8.971, 4.758, 13.229], [10.425, 4.714, 16.251], [4.802, 8.639, 23.492], [9.897, 6.182, 20.168], [3.707, 7.074, 17.827], [1.302, 8.64, 23.495], [1.302, 4.862, 22.105], [1.277, 5.926, 18.327], [4.802, 10.109, 22.1], [8.302, 3.386, 23.489], [1.74, 0.762, 13.714], [8.303, 4.86, 22.103], [3.417, 9.599, 16.851], [8.221, 7.384, 19.715], [3.054, 2.093, 23.859], [3.057, 7.344, 23.868], [9.3, 9.113, 16.388], [6.552, 5.973, 22.394], [3.042, 1.008, 20.309], [9.947, 10.192, 18.028], [6.484, 7.321, 18.365], [4.8, 4.861, 22.104], [6.549, 7.345, 23.862], [6.552, 2.094, 23.857], [3.044, 6.053, 20.235], [8.611, 6.453, 17.81], [4.799, 7.386, 21.908], [7.65, 4.553, 15.901], [4.8, 2.135, 21.903], [10.049, 2.092, 23.862], [1.302, 10.11, 22.102], [3.052, 0.724, 22.388], [1.299, 7.388, 21.913], [2.831, 8.58, 19.85], [8.446, 2.355, 19.788], [8.304, 8.638, 23.494], [1.87, 5.364, 14.663], [3.051, 9.786, 23.915], [1.299, 2.137, 21.905], [4.801, 3.386, 23.489], [10.054, 9.785, 23.918], [10.05, 7.343, 23.871], [1.316, 7.318, 19.832], [10.052, 5.976, 22.397], [1.346, 1.98, 19.776], [1.301, 3.388, 23.491], [6.554, 0.722, 22.387], [3.051, 5.976, 22.396], [6.427, 0.008, 18.584], [10.471, 8.575, 19.092], [0.156, 0.98, 16.45], [6.842, 1.112, 20.169], [7.537, 8.036, 16.67], [4.763, 7.218, 19.68], [3.305, 10.187, 18.793], [6.552, 4.534, 23.917], [6.623, 6.302, 20.384], [2.995, 7.07, 14.801], [10.304, 3.358, 19.436], [3.808, 1.962, 14.817], [10.052, 4.533, 23.919], [4.264, 7.862, 16.069], [3.05, 4.534, 23.919], [8.325, 7.211, 14.899], [4.188, 9.498, 14.473], [2.457, 9.143, 13.476], [4.901, 5.073, 18.727], [5.18, 9.262, 19.444], [8.041, 4.015, 18.61], [8.069, 9.221, 18.703], [1.374, 0.395, 18.498], [9.09, 5.369, 14.82], [10.489, 1.483, 14.75], [5.961, 6.694, 16.076], [1.487, 3.175, 14.248], [3.277, 2.362, 12.23], [4.693, 0.49, 15.804], [8.204, 1.33, 17.853], [1.189, 8.98, 14.942], [9.066, 2.687, 15.035], [4.8, 0.932, 17.863], [6.606, 1.287, 15.361], [6.005, 3.256, 17.09], [9.52, 0.111, 14.08], [9.908, 8.565, 14.342], [2.427, 3.381, 18.803], [3.068, 4.999, 18.16], [6.571, 5.232, 17.592], [7.499, 2.523, 16.322]]}, "structure_after_r2SCAN": {"cell_angstrom": [10.5, 10.5, 29.0], "elements": "O Si O O O O Si O O O Si O O Si O O Si Si Si O O Si O O O Si Si O Si O O O Si O O Si Si O O Si O Si O Si O O O O Si Si O O Si O O Si O O Si O O O O O O O Si O O O Si O O O Hf O O O O O Hf O O Hf O O Hf O O O Hf O O O Hf O O O Hf O Hf O O O O O O O O O O O Hf O O Hf Hf Hf O O Hf O O Hf Hf Hf Hf Hf Hf Hf O O O Hf Hf Hf O O O O O O Hf O O O Zr O O O O O Nb Nb O O O Zr O O O O O O O Zr O Nb Zr Nb", "tags": "01001000101100110111010010110011010010011000100000010010000101110110111111221222111211221221211221211122211212222211212222212122211111112111121211111111111111111111111111", "positions_angstrom": [[7.891, 5.193, 6.22], [9.344, 1.83, 10.194], [6.822, 0.282, 7.949], [1.609, 0.13, 7.9], [1.74, 1.506, 10.204], [0.536, 1.276, 5.778], [8.693, 3.921, 6.884], [8.406, 7.182, 7.921], [2.812, 5.092, 16.147], [0.491, 7.145, 7.813], [8.852, 4.626, 10.017], [7.81, 1.776, 9.752], [2.058, 3.404, 5.27], [9.74, 7.282, 8.86], [9.625, 6.077, 9.99], [7.139, 8.911, 9.732], [4.563, 2.6, 8.158], [4.261, 9.19, 10.883], [3.378, 6.262, 11.666], [7.296, 4.6, 10.526], [5.439, 8.671, 7.653], [9.794, 9.448, 11.18], [3.94, 5.146, 5.131], [1.858, 6.798, 5.54], [2.95, 5.954, 10.11], [4.308, 0.776, 5.83], [6.167, 5.741, 10.731], [0.428, 9.049, 12.272], [6.03, 9.64, 8.803], [7.02, 7.79, 5.747], [5.614, 8.988, 11.852], [4.976, 10.307, 9.808], [7.302, 1.797, 8.216], [9.919, 8.657, 9.762], [4.41, 7.724, 5.385], [0.564, 7.515, 6.217], [7.034, 8.485, 11.286], [9.622, 7.086, 5.589], [4.414, 2.258, 5.081], [3.219, 1.566, 10.846], [9.707, 0.565, 11.133], [1.221, 1.483, 8.702], [6.127, 2.892, 8.256], [3.434, 6.524, 5.867], [4.91, 5.655, 11.784], [3.928, 3.719, 7.204], [5.436, 10.142, 5.472], [4.317, 1.161, 7.421], [8.194, 6.815, 6.34], [3.628, 3.622, 5.615], [8.135, 2.38, 6.932], [3.305, 7.952, 11.942], [0.884, 2.815, 6.199], [3.536, 6.479, 7.477], [10.117, 1.516, 8.82], [1.424, 10.497, 6.278], [8.848, 4.271, 8.444], [2.868, 0.084, 5.542], [5.616, 8.594, 6.036], [9.625, 3.347, 10.741], [0.703, 9.109, 5.959], [7.095, 6.902, 11.359], [2.43, 5.528, 12.718], [3.308, 10.469, 11.486], [10.112, 3.799, 6.11], [4.039, 2.385, 9.699], [3.955, 6.665, 9.022], [1.507, 2.741, 7.715], [5.46, 6.056, 9.287], [8.422, 8.984, 12.018], [2.479, 2.372, 13.593], [3.952, 8.181, 9.606], [0.076, 6.801, 14.175], [5.993, 9.788, 16.357], [9.862, 1.096, 22.122], [8.114, 10.48, 21.835], [9.706, 1.26, 19.814], [6.362, 10.158, 23.647], [8.113, 7.756, 21.643], [8.109, 2.507, 21.636], [9.81, 5.287, 17.945], [8.849, 5.071, 12.945], [10.275, 5.027, 15.997], [4.611, 9.01, 23.224], [9.722, 6.515, 19.908], [3.521, 7.387, 17.605], [1.11, 9.012, 23.228], [1.11, 5.234, 21.838], [1.1, 6.245, 18.069], [4.611, 10.481, 21.832], [8.11, 3.758, 23.222], [1.579, 0.997, 13.572], [8.112, 5.231, 21.835], [3.255, 9.895, 16.644], [8.043, 7.713, 19.45], [2.862, 2.465, 23.591], [2.866, 7.716, 23.6], [9.095, 9.435, 16.172], [6.361, 6.345, 22.126], [2.85, 1.361, 20.051], [9.754, 10.53, 17.8], [6.299, 7.646, 18.099], [4.609, 5.233, 21.836], [6.358, 7.717, 23.595], [6.36, 2.466, 23.589], [2.861, 6.383, 19.973], [8.436, 6.783, 17.551], [4.607, 7.758, 21.64], [7.463, 4.872, 15.626], [4.609, 2.507, 21.635], [9.857, 2.464, 23.594], [1.11, 10.482, 21.835], [2.86, 1.096, 22.12], [1.108, 7.76, 21.645], [2.653, 8.91, 19.599], [8.244, 2.706, 19.517], [8.112, 9.01, 23.226], [1.664, 5.619, 14.522], [2.86, 10.158, 23.648], [1.107, 2.509, 21.638], [4.61, 3.758, 23.221], [9.863, 10.156, 23.651], [9.858, 7.714, 23.604], [1.138, 7.651, 19.56], [9.86, 6.348, 22.129], [1.148, 2.301, 19.512], [1.109, 3.76, 23.224], [6.363, 1.094, 22.12], [2.86, 6.348, 22.128], [6.254, 0.342, 18.354], [10.297, 8.89, 18.808], [-0.088, 1.324, 16.241], [6.646, 1.463, 19.925], [7.352, 8.347, 16.421], [4.59, 7.568, 19.426], [3.128, 10.521, 18.559], [6.36, 4.906, 23.649], [6.442, 6.654, 20.124], [2.77, 7.376, 14.621], [10.109, 3.674, 19.142], [3.589, 2.274, 14.743], [9.86, 4.905, 23.651], [4.08, 8.159, 15.851], [2.859, 4.906, 23.651], [8.157, 7.5, 14.679], [4.049, 9.754, 14.304], [2.301, 9.308, 13.356], [4.736, 5.389, 18.491], [5.007, 9.592, 19.208], [7.85, 4.368, 18.355], [7.886, 9.55, 18.494], [1.196, 0.72, 18.244], [8.918, 5.654, 14.546], [10.302, 1.788, 14.522], [5.78, 7.012, 15.818], [1.298, 3.426, 14.056], [3.21, 2.518, 12.151], [4.538, 0.778, 15.601], [7.986, 1.666, 17.61], [1.022, 9.255, 14.833], [8.875, 3.012, 14.764], [4.627, 1.26, 17.633], [6.422, 1.615, 15.076], [5.823, 3.582, 16.81], [9.367, 0.387, 13.868], [9.755, 8.847, 14.192], [2.237, 3.699, 18.571], [2.902, 5.312, 17.964], [6.379, 5.547, 17.313], [7.316, 2.842, 16.032]]}, "run_times": ["melt and quench of 2 cells with the learned potential PET-MAD, 64 runs (170 atoms): 2,002 to 7,638 s each on 4 vCPUs (AMD EPYC, Intel Xeon).", "r²SCAN relaxation, 128 runs (170 atoms): 120 to 1,322 s each on 16 vCPUs (AMD EPYC, Intel Xeon).", "HSE06 single point, 4 runs (170 atoms): 693 to 792 s each on 16 vCPUs (AMD EPYC)."]}